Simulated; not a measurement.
{"formula": "HoCuP2", "space_group": "P4/nmm", "property": "electric field gradients and quadrupole couplings", "method": {"name": "r²SCAN", "program": "our DFT code", "known_error": "In our tests on 74 crystals, 83 quadrupole couplings of various elements lay typically 10% from the measured ones, and within 25% four times in five, though small ones can be far off."}, "notes": ["The gradients are for atoms at rest. Vzz is the tensor's principal value of largest size. A coupling is the size of eQVzz/h, for the isotope's tabulated quadrupole moment Q (Stone, IAEA, INDC(NDS)-0833, 2021). A site's number counts its element's sites in the structure's order.", "In our tests on five metals of lanthanides with 4f in the core, each relaxed in both codes, our DFT code's and VASP's gradients at atoms other than the lanthanide and Pt differed by up to a quarter, and small ones and their asymmetries by more.", "Any hyperfine field from the 4f moments of Ho is left out.", "The remaining notes are on the crystal's structure and ground state.", "A real form can lie above another if it is made at high pressure or temperature. DFT can also misrank two forms, as r²SCAN puts rutile above anatase, and hcp Co above bcc.", "Ho is calculated as trivalent, with its 4f electrons held in the core, so their moment and levels are left out. Its PAW file is pslibrary's, regenerated with an added f projector that was set by agreement with VASP."], "caution": "Some of these results are doubtful; see the notes after them.", "values": {"sites": {"Ho": {"Vzz_1e21_V_per_m2": null}, "Cu": {"Vzz_1e21_V_per_m2": 1.0, "asymmetry": 0.0, "Vzz_axis": "along c", "isotope": "63Cu", "quadrupole_coupling_size_MHz": 5.31, "highest_NQR_line_MHz": 2.65}, "P1": {"Vzz_1e21_V_per_m2": -13.2, "asymmetry": 0.0}, "P2": {"Vzz_1e21_V_per_m2": 1.07, "asymmetry": 0.0}}}, "structure": {"origin_choice": 2, "cell": {"a": 3.696, "c": 9.693}, "sites": [["Ho", "2c", 0.25, 0.25, 0.2689], ["Cu", "2a", 0.75, 0.25, 0], ["P", "2b", 0.75, 0.25, 0.5], ["P", "2c", 0.25, 0.25, 0.8456]], "relaxed_in": "r²SCAN", "starting_structure": "a calculated one from the Materials Project"}, "ground_state": {"method": "r²SCAN", "program": "our DFT code", "energy_above_hull_meV_per_atom": 22, "magnetic_order_without_4f_moments": "none"}, "notes_on_the_results": {"notes": ["In 10²¹ V/m², Vzz comes out as +2.66 (asymmetry 0.00) at Ho. That isn't given as a value, since the 4f electrons are frozen as a round shell, which leaves out their own gradient.", "By Löwdin's projections, Cu's d orbitals hold 9.72 electrons, and dxy + dx²−y² − (dxz + dyz)/2 − dz² is +0.04, with z along the axis of Vzz. These counts move charge from anions to cations, so they compare only between sites with like neighbours, and to about 0.03 electron. A positive imbalance makes Vzz more positive, but uneven p orbitals, which aren't counted, often outweigh it.", "At P1 and P2, a coarser mesh of k-points may change the gradient by up to a quarter, or by 0.04 × 10²¹ V/m² where it is small.", "The remaining notes are on the crystal's structure and ground state.", "Another structure of this formula, one built by analogy in space group Pnma, lies 15 meV per atom below the crystal."]}, "run_times": {"this_property": ["Our DFT code, r²SCAN single point with electric field gradients (8 atoms, 2,904 k-points): 12 s on 16 vCPUs (AMD EPYC).", "Our DFT code, r²SCAN single point with electric field gradients (8 atoms, 1,440 k-points): 28 s on 4 vCPUs (AMD EPYC).", "Our DFT code, r²SCAN single point (8 atoms, 845 k-points): 24 s on 4 vCPUs (AMD EPYC).", "Together these used 6.7 vCPU-minutes."]}}